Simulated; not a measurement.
{"formula": "TlV5S8", "space_group": "Cm", "property": "refractive index and optical absorption", "method": {"name": "r²SCAN by independent particles, moved to HSE06's gap, without excitons, local fields, phonons or spin–orbit coupling", "program": "dft", "known_error": "We have no test on magnets, and in our tests on 54 other crystals with direct gaps over 1.2 eV, it missed the refractive index measured below the gap by 3% on average."}, "notes": ["HSE06 can open a false gap in a magnetic chalcogenide, pnictide or intermetallic compound of V, Cr, Fe, Co or Ni that is really a metal, or make a real gap far too wide: in one of our tests three times the measured one.", "The onsets share the error of HSE06's gap. In our tests on 44 magnetic insulators of 3d metals, HSE06 missed the measured gap, mostly an edge of absorption, by 0.7 eV on average, and was usually too wide.", "Coordinates of k are in the reciprocal axes of the conventional cell.", "The remaining notes are on the crystal's structure and ground state.", "r²SCAN can choose the wrong magnetic order, or give one to a crystal that really has none."], "caution": "Some of these results are doubtful; see the notes after them.", "values": {"refractive_index_at_long_wavelengths": 3.43, "electronic_permittivity": 11.8, "refractive_index_at_589_nm": 3.38, "refractive_index_at_589_nm_by_polarisation": {"along b": 3.08, "at 22° from c": 3.33, "at 37° from a": 3.73}, "birefringence_at_long_wavelengths": 0.276, "birefringence_at_589_nm": 0.659, "abbe_number": null, "onset_of_direct_absorption_at_1_per_μm_eV": 1.48, "onset_above_band_gap_eV": 0.09, "onset_of_direct_absorption_at_10_per_μm_eV": 1.55, "direct_absorption_at_589_nm_per_μm": 26, "efficiency_of_an_ideal_solar_cell_0.5_μm_thick_by_direct_absorption_percent": 29.9}, "structure": {"cell": {"a": 17.69, "b": 3.495, "c": 8.598, "beta": 105.21}, "sites": [["Tl", "2a", 0, 0, 0], ["V", "2a", 0.1534, 0, 0.4715], ["V", "2a", 0.2067, 0, 0.8414], ["V", "2a", 0.4902, 0, 0.4981], ["V", "2a", 0.7841, 0, 0.1401], ["V", "2a", 0.8462, 0, 0.5097], ["S", "2a", 0.0718, 0, 0.6522], ["S", "2a", 0.2594, 0, 0.3322], ["S", "2a", 0.3327, 0, 0.0032], ["S", "2a", 0.4116, 0, 0.6785], ["S", "2a", 0.5799, 0, 0.3169], ["S", "2a", 0.6586, 0, 0.9797], ["S", "2a", 0.7372, 0, 0.6525], ["S", "2a", 0.9214, 0, 0.3272]], "relaxed_in": "r²SCAN", "starting_structure": "a measured one from the Crystallography Open Database"}, "ground_state": {"method": "r²SCAN", "program": "dft", "energy_above_hull_meV_per_atom": 0, "magnetic_order": "ferrimagnetic"}, "notes_on_the_results": {"notes": ["Every transition is moved up by 0.99 eV, which makes the least direct gap 1.47 eV, as in HSE06. The band gap in HSE06 is 1.40 eV, and without phonons nothing is absorbed between the two.", "The transition across r²SCAN's least direct gap, at the zone-boundary point k = (0, 0, 0.5), is weak: its Kane energy 2|p|²/m is 0.06 eV, as a mean over polarisations. The first transition at that point whose mean Kane energy is 1 eV or more lies 1.54 eV higher. But absorption is strong just above that gap, so the transition across the least direct gap doesn't describe the edge.", "The polarisations' onsets lie close together: their spread, from where one reaches 1 per μm to where all do, is 0.04 eV.", "Up to 8 eV, the mean ε₂, smoothed, has peaks of 12 at 2.4 eV and 11 at 5.0 eV.", "Light of 589 nm lies above the direct gap, so the index there is the real part of a complex one, which we haven't tested and which can change fast with the wavelength. The mean index doesn't rise from 656 nm to 486, where it is 3.92 and 2.82, so it has no Abbe number.", "Sunlight (AM1.5G) offers 33.1 mA/cm² above the band gap of 1.40 eV, of which a film 500 nm thick on a mirror, with no reflection at its front, absorbs 29.6 by direct transitions. With only the radiative loss of a perfect absorber with that gap, a film's efficiency would be 29.9%. That is as uncertain as the absorption near the edge.", "The shift exceeds the gap that it corrects, so the strength of the absorption near the edge is uncertain. Where that absorption is strong, the index is uncertain too, even at long wavelengths. In a magnet one shift for all transitions is crude, and those within an ion's own shell, which colour many such crystals, are missing. If p, d or f levels of Tl form a band edge, spin–orbit coupling mixes them, which can brighten a weak or forbidden transition, though not one that parity forbids.", "The remaining notes are on the crystal's structure and ground state.", "Its volume ends 8% larger than in the measured structure from which it began, which is beyond the usual error.", "The crystal's relaxation began in space group C2 with 14 atoms in the primitive cell, and didn't keep that symmetry.", "Calculated moments can open a gap as narrow as this crystal's in one that is really a metal, as r²SCAN's do in TaSe₂, though a real gap may also be wider."]}, "run_times": {"this_property": ["HSE06 single point with band energies (14 atoms, 36 k-points, bands at 11 k-points, spin-polarised): 2.7 min on 16 vCPUs (AMD EPYC).", "r²SCAN single point with independent-particle optics, 2 runs (14 atoms, 176 k-points, spin-polarised): 2.1 min (1 k-point for the optics, 43 empty bands) and 17 min (76 empty bands) on 16 vCPUs (AMD EPYC).", "Together these used 5.9 vCPU-hours."]}}